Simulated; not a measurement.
{"formula": "TiV5Mn6", "space_group": "Cmmm", "property": "Bader charges", "method": {"name": "r²SCAN, with Bader's analysis of the density", "program": "our DFT code", "known_error": "In our tests on over 100 crystals, our DFT code's and VASP's mean charges of an element differed by 0.01 e in the median, and by about 0.3 e at most, in perchlorates, where our DFT code's match a calculation with all the electrons."}, "notes": ["Sites are numbered by element in the order of the structure's list, and are given only where an element's atoms differ by 0.05 e or more.", "A Bader charge is not an oxidation state: in a salt it's usually smaller, and in an alloy it also counts how the atoms share the space.", "Our own script averages the atoms' charges, and gives any maximum of the density on a bond between two like atoms of a non-metal or metalloid to those atoms.", "Electrons between the atoms, as in an electride, count as an atom's unless the density has a maximum there.", "The remaining notes are on the crystal's structure and ground state.", "r²SCAN can give a metal moments that are too large, or that the real one lacks, and can choose the wrong order.", "r²SCAN's large moments on V made several metals' volumes over 5% too large in our tests."], "values": {"mean_charges_e": {"Ti": 1.11, "V": 0.6, "Mn": -0.68}, "charges_of_unlike_sites_e": {"Mn1": -0.74, "Mn2": -0.66}, "mean_basin_volumes_Å3": {"Ti": 10.2, "V": 11.5, "Mn": 15.1}}, "structure": {"cell": {"a": 4.205, "b": 12.626, "c": 5.969}, "sites": [["Ti", "2a", 0, 0, 0], ["V", "2d", 0, 0, 0.5], ["V", "4i", 0, 0.3343, 0], ["V", "4j", 0, 0.3333, 0.5], ["Mn", "4l", 0, 0.5, 0.2544], ["Mn", "8n", 0, 0.1687, 0.2533]], "relaxed_in": "r²SCAN", "starting_structure": "a calculated one from the Alexandria database"}, "ground_state": {"method": "r²SCAN", "program": "our DFT code", "energy_above_hull_meV_per_atom": 9, "magnetic_order": "ferrimagnetic"}, "run_times": {"this_property": ["Our DFT code, r²SCAN single point with Bader charges (12 atoms, 540 k-points, spin-polarised): 41 s on 16 vCPUs (AMD EPYC)."]}}